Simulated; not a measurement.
{"formula": "C13H19NO2", "space_group": "P-1", "property": "band gap", "method": {"name": "HSE06, without phonons or spin–orbit coupling, but for the values that name the coupling", "program": "dft", "known_error": "In our tests on crystals of molecules or rare-gas atoms, HSE06's gap was 2 to 4.6 eV narrower than our G₀W₀'s and 3.8 narrower than one measured band gap, though 0.3 above one edge of absorption."}, "notes": ["Coordinates of k are in the reciprocal axes of the conventional cell."], "values": {"band_gap_eV": 4.37, "gap_type": "direct", "valence_top_at": "zone-boundary point k = (0.5, 0, −0.5)", "conduction_bottom_at": "zone-boundary point k = (0.5, 0, −0.5)", "least_direct_gap_eV": 4.37, "band_gap_with_spin_orbit_eV": 4.37}, "structure": {"cell": {"a": 5.38, "b": 10.307, "c": 10.539, "alpha": 105.39, "beta": 98.37, "gamma": 91.24}, "sites": [["C", "2i", 0.0268, 0.2318, 0.3704], ["C", "2i", 0.1141, 0.3064, 0.9888], ["C", "2i", 0.1905, 0.1669, 0.9888], ["C", "2i", 0.2144, 0.7188, 0.6851], ["C", "2i", 0.2189, 0.5691, 0.67], ["C", "2i", 0.3489, 0.3078, 0.8047], ["C", "2i", 0.3818, 0.1595, 0.7852], ["C", "2i", 0.3959, 0.682, 0.3716], ["C", "2i", 0.4165, 0.1272, 0.9194], ["C", "2i", 0.4003, 0.8859, 0.2895], ["C", "2i", 0.4191, 0.8354, 0.4131], ["C", "2i", 0.4367, 0.5312, 0.7607], ["C", "2i", 0.4545, 0.3818, 0.7363], ["H", "2i", -0.0076, 0.8769, 0.6442], ["H", "2i", 0.0262, 0.0973, 0.9399], ["H", "2i", 0.0756, 0.2825, 0.477], ["H", "2i", 0.038, 0.5334, 0.6881], ["H", "2i", 0.1455, 0.4624, 0.9111], ["H", "2i", 0.1823, 0.2562, 0.3226], ["H", "2i", 0.2076, 0.1035, 0.7257], ["H", "2i", 0.1968, 0.647, 0.3364], ["H", "2i", 0.225, 0.1641, 0.0927], ["H", "2i", 0.2285, 0.5209, 0.5645], ["H", "2i", 0.2239, 0.8439, 0.2236], ["H", "2i", 0.2748, 0.8753, 0.4735], ["H", "2i", 0.3869, 0.4256, 0.2556], ["H", "2i", 0.4169, 0.5802, 0.8638], ["H", "2i", 0.3988, 0.129, 0.5243], ["H", "2i", 0.3999, 0.9956, 0.3128], ["H", "2i", 0.4414, 0.0196, 0.9028], ["H", "2i", 0.4127, 0.8175, 0.0183], ["H", "2i", 0.4533, 0.6431, 0.4582], ["O", "2i", 0.0243, 0.6342, 0.933], ["O", "2i", 0.3988, 0.7951, 0.7369], ["N", "2i", 0.2004, 0.3659, 0.9021]], "relaxed_in": "r²SCAN+rVV10", "starting_structure": "a measured one from the Crystallography Open Database"}, "ground_state": {"method": "r²SCAN+rVV10", "program": "dft", "energy_above_hull_meV_per_atom": 109, "band_gap_eV": 3.36, "magnetic_order": "none"}, "notes_on_the_results": {"notes": ["Spin–orbit coupling doesn't change the gap in r²SCAN on this structure, and so is taken not to change HSE06's.", "The remaining notes are on the crystal's structure and ground state.", "Its volume ends 5% smaller than in the measured structure from which it began. The calculation leaves out thermal and zero-point expansion."]}, "run_times": {"this_property": ["HSE06 single point with band energies (70 atoms, 12 k-points, bands at 4 k-points): 43 s on 16 vCPUs (Intel Xeon).", "r²SCAN single point, 2 runs (70 atoms): 13 s (20 k-points) and 24 s (72 k-points) on 16 vCPUs (Intel Xeon).", "r²SCAN single point with band energies, 2 runs (70 atoms, 20 k-points): 27 s (bands at 34 k-points) and 33 s (bands at 80 k-points) on 16 vCPUs (Intel Xeon).", "r²SCAN+SOC single point with band energies (70 atoms, 20 k-points, with a search for the band edges over many further k-points): 35 s on 16 vCPUs (Intel Xeon).", "Together these used 47 vCPU-minutes.", "Of these, the runs added for a study of the band edges with spin–orbit coupling (methods run: r²SCAN, r²SCAN+SOC) used 35 vCPU-minutes.", "A calculation may also rest on runs that weren't added for it."]}}